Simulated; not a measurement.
{"formula": "BaPdWO6", "space_group": "P312", "property": "piezoelectric response", "method": {"name": "r²SCAN, from the Berry phases and stresses of strained cells, the Born charges and the vibrations at Γ, at 0 K", "program": "dft", "known_error": "In our tests of r²SCAN on three crystals like wurtzite, d₃₃ was 2 to 20% from the measured one, and a soft crystal's coefficients, or those whose electrons' and atoms' parts largely cancel, can be much further off."}, "notes": ["The coefficients are the independent ones of one domain, in Voigt's notation, with x along a and y in the plane of a and b. e is for a held strain, and d for a free crystal. Both change sign in the inverted crystal.", "The values leave out spin–orbit coupling.", "The remaining notes are on the crystal's structure and ground state.", "In our tests on compounds of Rh, Ir, Pd, Pt or Au with oxygen or a halogen, the gap in r²SCAN was typically 30 to 50% narrower than HSE06's, which may itself be too wide."], "structure": {"cell": {"a": 5.256, "c": 5.719}, "sites": [["Ba", "1a", 0, 0, 0], ["Pd", "1d", "1/3", "2/3", 0.5], ["W", "1f", "2/3", "1/3", 0.5], ["O", "6l", 0.3895, 0.0112, 0.6897]], "relaxed_in": "r²SCAN", "starting_structure": "a calculated one from the Alexandria database"}, "values": {"largest_longitudinal_e_C_per_m2": 0.28, "largest_longitudinal_d_pC_per_N": 4.7, "largest_shear_d_pC_per_N": 11.4, "size_of_hydrostatic_d_pC_per_N": 0.0, "largest_longitudinal_g_mV_m_per_N": 31.1, "largest_thickness_coupling_k2_percent": 0.3, "largest_shear_thickness_coupling_k2_percent": 2.0, "largest_clamped_film_e31f_C_per_m2": 0.52, "largest_harvesting_figure_GPa": 1.8, "e_C_per_m2": {"e14": -0.18, "e22": -0.28}, "d_pC_per_N": {"d14": -9.4, "d22": -4.7}, "elastic_constants_GPa": {"C11": 186, "C12": 98.8, "C13": 62.0, "C33": 107, "C44": 33.6, "C15": -14.3}}, "ground_state": {"method": "r²SCAN", "program": "dft", "energy_above_hull_meV_per_atom": 79, "magnetic_order": "none"}, "notes_on_the_results": {"notes": ["The longitudinal e is largest in size along the lattice's [1 −1 0], at −0.28 C/m². Of that, +0.23 comes from the electrons with the atoms held, and −0.51 from the atoms' shifts.", "A plate's most nearly longitudinal thickness vibration has a coupling k² of up to 0.3%, with the plate's normal along the lattice's [1 −1 0]. Along it, the static permittivity with the cell held is 16.6, and the stiffness against stretching is 186 GPa. A shear thickness vibration's k² is up to 2.0%, with the normal along (x, y, z) = (−0.88, 0.00, 0.47). Its motion is along (x, y, z) = (0.00, 1.00, 0.00), with an e of 0.29 C/m² in size and a stiffness at zero field of 29.6 GPa. The static permittivity along that normal is 16.3.", "In a film that its substrate holds in the plane, the transverse coefficient e₃₁,f, which is the charge on its faces for a stretch in the plane, is up to 0.52 C/m² in size, with the film's normal along the lattice's [1 −1 0]. With that normal, e₃₁,f is +0.52 C/m² for a stretch along (x, y, z) = (0.45, 0.78, −0.43), against 0.00 for one across that. Of the +0.52, −0.56 comes from the electrons with the atoms held, and +1.08 from the atoms' shifts. The harvesting figure e₃₁,f²/ε is up to 1.8 GPa, with the normal along the lattice's [1 −1 0], where the film's relative permittivity is 16.7.", "In size, the largest longitudinal d is 4.7 pC/N, along the lattice's [1 −1 0]. The largest voltage coefficient g of a plate with electrodes on its faces, which is d over the free crystal's permittivity, both along its normal, is 31.1 mV m/N, along the lattice's [1 −1 0]. The largest shear coefficient of any cut is 11.4 pC/N in size, with the field along (x, y, z) = (0.92, 0.00, 0.38), and the shear in the plane normal to the field. The crystal isn't polar, so an equal pressure on all sides gives no polarisation."]}, "run_times": {"this_property": ["r²SCAN DFPT Γ-point phonons, permittivity and Born charges with their ground state (9 atoms, 5×5×5 k-mesh, further k-points of its own for the field's response): 38 s on 16 vCPUs (Intel Xeon).", "r²SCAN single point with Berry-phase polarisation, 5 runs (9 atoms, 294 k-points): 15 to 28 s each on 4 vCPUs (Intel Xeon), summing to 2.0 min.", "Together these used 18 vCPU-minutes."]}}